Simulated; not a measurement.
{"formula": "Fe4IrGa", "space_group": "P4/mmm", "property": "magnetocrystalline anisotropy and orbital moments", "method": {"name": "r²SCAN with spin–orbit coupling, in the projected form, by second variation, summed by tetrahedra", "program": "dft", "known_error": "On 20 ferromagnetic metals in our tests, given their measured structures and orders, it had the measured easy direction for 16 and the anisotropy constant within a factor of two for 10, but another order can reverse its sign. r²SCAN has no unique form for spins that can tilt. On 60 random magnets with small cells, in the DFT code but with smearing, older PAW data and coarser k-meshes, the spin–orbit part in its multicollinear form, which we trust less, differed from the projected form's by a median of 21%, and had the other sign for 6. In the projected form, second variation came within 10% of self-consistent runs for 56 of the 58 of those that had both."}, "notes": ["With so heavy an element, second variation can be a third off a self-consistent result.", "The anisotropy is for 0 K, and includes the dipolar energy. We haven't tested the orbital moments against measurements.", "An element's sites are numbered as they come in the structure.", "The remaining notes are on the crystal's structure and ground state.", "r²SCAN puts the magnetic metals Cr, Fe and Co too low in energy beside many of their compounds, so one that has been made can seem unstable, most of all where that element is among its competing phases.", "The magnetic orders were compared without spin–orbit coupling, which is strong on Ir, and can change which is lowest.", "r²SCAN can give a metal moments that are too large, or that the real one lacks, and can choose the wrong order."], "values": {"anisotropy_constant_MJ_per_m3": -5.09, "anisotropy_energy_meV_per_magnetic_atom": -0.6, "easy_plane_at_right_angles_to": "c", "direction_is_clear_of_the_k_point_error": true, "field_that_turns_it_out_of_the_plane_T": 7.1, "spin_magnetisation_T": 1.8, "orbital_moments_μB": {"spins along c": {"Fe1": 0.054, "Fe2": 0.073, "Ir": 0.126, "Ga": -0.004}, "spins along a": {"Fe1": 0.088, "Fe2": 0.076, "Ir": 0.111, "Ga": -0.002}}}, "structure": {"cell": {"a": 3.013, "c": 8.319}, "sites": [["Fe", "2g", 0, 0, 0.3374], ["Fe", "2h", 0.5, 0.5, 0.1787], ["Ir", "1a", 0, 0, 0], ["Ga", "1d", 0.5, 0.5, 0.5]], "relaxed_in": "r²SCAN", "starting_structure": "a calculated one from the Alexandria database"}, "ground_state": {"method": "r²SCAN", "program": "dft", "energy_above_hull_meV_per_atom": 79, "magnetic_order": "ferromagnetic"}, "notes_on_the_results": {"notes": ["Spin–orbit coupling is added to the collinear state by second variation. In r²SCAN the spin moments within atomic spheres are Fe1 2.60, Fe2 3.07, Ir 0.85, Ga −0.10 μB. The magnetic atoms are taken to be those of Fe1 and Fe2.", "The spins lie in the plane at right angles to c. Along c they cost 0.60 meV per magnetic atom more, so K = −5.09 MJ/m³, to within about 0.18 from the k-points and how they are summed.", "In meV per magnetic atom, the energy along a less that along c is made of −0.55 from spin–orbit coupling in second variation with smearing, −0.04 from removing the smearing and −0.02 from the dipolar fields between the atoms (without a sample's shape). Half the change in each element's spin–orbit energy is Fe −0.24, Ir −0.37, Ga +0.01. That splits what two elements cause together equally between them, and would add up to the first part if second order were exact.", "Orbital moments are means over a site's atoms, projected on orthogonalised (Löwdin) atomic orbitals, in second variation, and positive where parallel to the atom's spin.", "As a magnet it has no easy axis, and so no magnetic hardness.", "The dipolar part is summed over the spin density of the run without spin–orbit coupling. It leaves out each atom's field on itself, taking an atom to be all the points that lie nearest to it.", "In its projected form, r²SCAN sees the spin density only along the direction that is being tested, so a tilt of the spins away from that direction has no exchange field.", "The finest k-mesh has 3,888 points. The directions' energies are summed on it by tetrahedra, which have no smearing but converge more slowly with the k-mesh. The density, the spin and orbital moments and the elements' shares have a Gaussian smearing of 0.1 eV. The PAW data and the cutoff, of 627 eV, are the defaults of the DFT code."]}, "run_times": {"this_property": ["r²SCAN single point (6 atoms, 486 k-points, spin-polarised): 19 s on 4 vCPUs (Intel Xeon).", "NumPy and SciPy, dipolar sum over the spin density: 4 s on 4 vCPUs (Intel Xeon).", "r²SCAN single point with force-theorem magnetic anisotropy, continued from the converged state (6 atoms, 486 k-points, 3,888-point k-mesh for the non-self-consistent bands, spin-polarised): 2.1 min on 4 vCPUs (Intel Xeon).", "Together these used 10 vCPU-minutes."]}}